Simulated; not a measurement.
{"formula": "Y2RhSn", "space_group": "P4/mmm", "property": "plasma frequency and Fermi velocity", "method": {"name": "r²SCAN", "program": "The DFT code and BoltzTraP2 26.3.1", "known_error": "In our tests on 28 metals, its plasma frequencies missed the measured ones by 13% in the median and were mostly too high, most of all in the magnets Fe and FeSn, at 1.7 and 2.6 times the measured."}, "notes": ["BoltzTraP2 interpolated the bands from 495 irreducible k-points. The sums over the Fermi surface are at 300 K, without spin–orbit coupling. The plasma frequency is Drude's, unscreened. All electrons are taken to have one mean free path λ, which isn't calculated. Correlations that make electrons heavier are left out."], "structure": {"cell": {"a": 3.441, "c": 7.878}, "sites": [["Y", "2g", 0, 0, 0.2153], ["Rh", "1c", 0.5, 0.5, 0], ["Sn", "1d", 0.5, 0.5, 0.5]], "relaxed_in": "r²SCAN", "starting_structure": "a calculated one from the Alexandria database"}, "values": {"plasma_frequency_eV": 4.59, "rms_fermi_velocity_1e5_m_per_s": 5.74, "resistivity_times_mean_free_path_1e-16_ohm_m2": 14.8, "lowest_plasma_frequency_eV": 4.0, "highest_plasma_frequency_eV": 4.86, "resistivity_times_mean_free_path_along_best_axis_1e-16_ohm_m2": 13.0, "resistivity_times_mean_free_path_along_worst_axis_1e-16_ohm_m2": 20.1}, "ground_state": {"method": "r²SCAN", "program": "dft", "energy_above_hull_meV_per_atom": 107, "magnetic_order": "none"}, "notes_on_the_results": {"notes": ["The plasma frequency is 4.86 eV in the ab plane and 4.00 along c, with a root mean square of 4.59. On their own k-mesh, these sums have 0.57 states per eV and atom at the Fermi level.", "The resistivity times λ is 13.0 × 10⁻¹⁶ Ω m² in the ab plane and 20.1 along c, with a harmonic mean of 14.8."]}, "run_times": {"this_property": ["r²SCAN single point with band energies, 5 runs (4 atoms, 486 k-points): from 7 s (bands at 90 k-points) to 18 s (bands at 495 k-points) on 4 vCPUs, summing to 65 s.", "BoltzTraP2, band interpolation and Boltzmann transport, 3 runs (4 atoms, 4 bands): from 6 s (90 irreducible k-points) to 7 s (495 irreducible k-points) on 4 vCPUs (AMD EPYC), summing to 20 s.", "Together these used 5.7 vCPU-minutes."]}}